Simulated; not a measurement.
{"formula": "Li4GeS4", "space_group": "Pnma", "property": "spin–orbit splittings at the band edges", "method": {"name": "r²SCAN with spin–orbit coupling", "program": "dft", "known_error": "In our tests on 11 semiconductors with no atom heavier than tellurium, r²SCAN's split-off energies were typically 5% under the measured ones (in Carrier and Wei, arXiv:cond-mat/0403409), while its gaps are usually too narrow, and its spin splittings have had only one test against measurement (Sakano et al., arXiv:1205.3005)."}, "notes": ["The bands, and so the gap, were made self-consistent with spin–orbit coupling, with no atom moved.", "The crystal has an inversion, which with time reversal keeps every level twofold, so no band's spins are split.", "Coordinates of k are in the reciprocal axes of the conventional cell.", "The remaining notes are on the crystal's structure and ground state.", "The gap in r²SCAN is typically 20 to 30% too narrow, by our tests."], "values": {"r²SCAN_gap_without_the_coupling_eV": 2.97, "r²SCAN_gap_with_the_coupling_eV": 2.96, "valence_top_at": "Γ", "conduction_bottom_at": "near k = (0, 0, 0.33)", "valence_spin_splitting_meV": 0, "valence_spin_splitting_coefficient_α_eV_Å": 0, "conduction_spin_splitting_meV": 0, "conduction_spin_splitting_coefficient_α_eV_Å": 0}, "measured": ["Measured: band gap 4.13 eV (orthorhombic)."], "structure": {"cell": {"a": 14.056, "b": 7.744, "c": 6.172}, "sites": [["Li", "4a", 0, 0, 0], ["Li", "4c", 0.0874, 0.25, 0.3724], ["Li", "8d", 0.1778, 0.5012, 0.8135], ["Ge", "4c", 0.4112, 0.25, 0.851], ["S", "4c", 0.0621, 0.25, 0.7684], ["S", "4c", 0.414, 0.25, 0.2091], ["S", "8d", 0.1563, 0.5141, 0.2186]], "relaxed_in": "r²SCAN", "starting_structure": "a measured one from the Crystallography Open Database"}, "ground_state": {"method": "r²SCAN", "program": "dft", "energy_above_hull_meV_per_atom": 0, "magnetic_order": "none"}, "notes_on_the_results": {"notes": ["Without the coupling, neither edge is a threefold level that lies clear of the other bands, so no split-off energy is given."]}, "run_times": {"this_property": ["r²SCAN+SOC single point with band energies (36 atoms, 18 k-points, with a search for the band edges over many further k-points): 38 s on 16 vCPUs (AMD EPYC)."]}}